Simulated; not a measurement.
{"formula": "Ca3Pd2Si2", "space_group": "Pbcm", "property": "electric field gradients and quadrupole couplings", "method": {"name": "r²SCAN", "program": "our DFT code", "known_error": "In our tests on 74 crystals, 83 quadrupole couplings of various elements lay typically 10% from the measured ones, and within 25% four times in five, though small ones can be far off."}, "notes": ["The gradients are for atoms at rest. Vzz is the tensor's principal value of largest size. A coupling is the size of eQVzz/h, for the isotope's tabulated quadrupole moment Q (Stone, IAEA, INDC(NDS)-0833, 2021). A site's number counts its element's sites in the structure's order.", "The gradient at Pd is what is left of large parts that cancel. In our repeats of gradients over 0.3 × 10²¹ V/m² that passed our other checks, our DFT code's and VASP's sizes differed by over a quarter at 3 of 36 sites of Pd and 12 of 55 of Pt."], "caution": "Some of these results are doubtful; see the notes after them.", "values": {"sites": {"Ca1": {"Vzz_1e21_V_per_m2": -2.3, "asymmetry": 0.7, "Vzz_axis": "at 24° to its shortest bond (to Si)", "isotope": "43Ca", "quadrupole_coupling_size_MHz": 2.26, "highest_NQR_line_MHz": 0.46}, "Ca2": {"Vzz_1e21_V_per_m2": 3.24, "asymmetry": 0.94, "Vzz_axis": "at 81° to its shortest bond (to Pd)", "isotope": "43Ca", "quadrupole_coupling_size_MHz": 3.2, "highest_NQR_line_MHz": 0.62}, "Pd": {"Vzz_1e21_V_per_m2": 16.0, "asymmetry": 0.44, "isotope": "105Pd", "quadrupole_coupling_size_MHz": 255, "highest_NQR_line_MHz": 74.0}, "Si1": {"Vzz_1e21_V_per_m2": -1.78, "asymmetry": 0.61}, "Si2": {"Vzz_1e21_V_per_m2": -1.54, "asymmetry": 0.2}}}, "structure": {"cell": {"a": 5.632, "b": 8.066, "c": 13.287}, "sites": [["Ca", "4d", 0.1494, 0.2412, 0.25], ["Ca", "8e", 0.3679, 0.6156, 0.6055], ["Pd", "8e", 0.1255, 0.5259, 0.088], ["Si", "4c", 0.1076, 0.25, 0], ["Si", "4d", 0.334, 0.5908, 0.25]], "relaxed_in": "r²SCAN", "starting_structure": "a calculated one from the Alexandria database"}, "ground_state": {"method": "r²SCAN", "program": "our DFT code", "energy_above_hull_meV_per_atom": 0, "magnetic_order": "none"}, "notes_on_the_results": {"notes": ["At Pd, Si1 and Si2, a coarser mesh of k-points may change the gradient by up to a quarter, or by 0.04 × 10²¹ V/m² where it is small.", "Where the asymmetry is near 1, Vzz's sign and axis say little."]}, "run_times": {"this_property": ["Our DFT code, r²SCAN single point with electric field gradients, 2 runs (28 atoms): 10 s (108 k-points) and 13 s (168 k-points) on 16 vCPUs (AMD EPYC)."]}}